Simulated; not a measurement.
{"formula": "Sc2AlB6", "space_group": "P6/mmm", "property": "relaxed structure and formation energy", "method": {"name": "r²SCAN", "program": "dft", "known_error": "On alloys and other crystals with few anions or none in our tests, it missed measured formation enthalpies by 0.05 eV per atom and volumes by 1.5% on average. Its competing phases and elements may have used any of our builds. Put on one zero, their energies agreed within 0.13 meV per atom in nine of ten, but about one magnetic run in fifty ended in another state."}, "notes": ["A learned potential took the relaxation's first steps, and DFT finished it. No distortion of lower symmetry was looked for, except any that an order of spins or orbitals brings, so the crystal may be unstable against one.", "The hull is built from a list of measured and predicted phases of these elements, in the same method. Most of those were relaxed by a learned potential and then loosely by DFT, which in a few left the potential's cell as it was.", "In our tests the cohesive energies of 22 transition metals missed by 0.4 eV per atom on average, and a compound carries its elements' errors in proportion.", "The states at the Fermi level are averaged over about 0.1 eV.", "The formation energy is relative to hcp Sc (ferromagnetic in r²SCAN, unlike the real metal; the moments lower that metal by about 40 meV per Sc atom), fcc Al and α-rhombohedral B."], "structure": {"cell": {"a": 5.351, "c": 3.43}, "sites": [["Sc", "2c", "1/3", "2/3", 0], ["Al", "1a", 0, 0, 0], ["B", "6k", 0.3324, 0, 0.5]], "relaxed_in": "r²SCAN", "before_relaxation": {"source": "a calculated one from the Alexandria database", "space_group": "P6/mmm", "cell": {"a": 5.353, "c": 3.445}, "sites": [["Sc", "2c", "1/3", "2/3", 0], ["Al", "1a", 0, 0, 0], ["B", "6k", 0.3327, 0, 0.5]]}}, "values": {"formation_energy_eV_per_atom": -0.631, "energy_above_hull_meV_per_atom": 62, "cohesive_energy_eV_per_atom": 6.05, "band_gap_eV": 0.0, "states_at_fermi_level_per_eV_per_atom": 0.23, "unenhanced_sommerfeld_coefficient_mJ_per_K2_per_mol_of_atoms": 0.54, "density_g_per_cm3": 3.55, "volume_Å3_per_atom": 9.45, "magnetic_order": "none", "dimensions_of_bonding": 3, "is_polar": false, "nearest_neighbours_Å": {"B–B": 1.78, "Al–B": 2.47, "Sc–B": 2.48}, "neighbours": {"Sc": "12 B at 2.48 Å, 5 Sc (3 at 3.09 and 2 at 3.43 Å) and 3 Al at 3.09 Å", "Al": "12 B at 2.47 Å and 6 Sc at 3.09 Å", "B": "3 B (2 at 1.78 and 1 at 1.79 Å), 2 Al at 2.47 Å and 4 Sc at 2.48 Å"}, "shortest_distances_of_other_pairs_Å": {"Al–Al": 3.43}, "lowest_mixture_of_other_formulas": [{"formula": "ScAlB4", "space_group": "Pbam", "share_of_atoms": 0.667, "formation_energy_eV_per_atom": -0.535, "structure_is_by_analogy": true}, {"formula": "ScB2", "space_group": "P6/mmm", "share_of_atoms": 0.333, "formation_energy_eV_per_atom": -0.903, "structure_is_from": "the Materials Project"}], "energy_above_that_mixture_meV_per_atom": 27}, "notes_on_the_results": {"notes": ["The crystal lies 62 meV per atom above another structure of this formula, one from OQMD in space group Pbam. That structure has a formation energy of −0.693 eV per atom and 9.5 Å³ per atom, and is listed with 36 atoms in its primitive cell. On its own mesh of k-points, that structure's gap is zero in r²SCAN.", "No moments survive from a start with parallel spins."]}, "run_times": {"relaxation_and_ground_state": ["The learned potential PET-MAD, first guess at the structure, which DFT may not use (9 atoms): 11 s on 4 vCPUs (Intel Xeon).", "r²SCAN single point, 4 runs (9 atoms): from 5 s (490 k-points, light settings) to 11 s (1,215 k-points) on 4 vCPUs, summing to 31 s.", "r²SCAN relaxation (9 atoms, 539 k-points, 7 steps): 14 s on 4 vCPUs (Intel Xeon).", "r²SCAN relaxation (9 atoms, 1,215 k-points, 4 steps): 7 s on 16 vCPUs (AMD EPYC).", "r²SCAN single point with band energies (9 atoms, 768 k-points, bands at 204 k-points): 27 s on 4 vCPUs (Intel Xeon).", "Together these used 7.4 vCPU-minutes."]}}